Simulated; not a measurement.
{"material": "amorphous SiO₂/largely crystalline HfO₂ with an oxide layer of 50% Lu and 50% Sr", "family": "dipole layers between amorphous silica and largely crystalline hafnia", "design": {"dopant": "Sr", "codopant": "Lu", "share": 50}, "added_cations_1e14_per_cm2": {"Lu": 3.63, "Sr": 3.63}, "method": "Learned potentials made this structure. NEP89 quenched the two films, and PET-MAD relaxed them, and then, with every mass set to 25 u, melted the middle of the stack at 5000 K, held it at 3200 K for 4.5 ps, cooled it to 1400 K in 9 ps and then to 100 K, and relaxed it. r²SCAN at 500 eV (PAW, Γ point, dipole correction) then relaxed it for up to 12 steps, towards 0.12 eV/Å. Atoms tagged 0 stayed where the potentials put them, and those tagged 2 moved as one body. The undoped stacks' and crystalline oxides' values were calculated beforehand in the DFT code, with the same PAW files. A threshold shift is the vacuum step of a blank, which is the same stack with a layer of HfO₂, less this stack's.", "check_against_measurements": "This method missed its check: for six elements, differences between mean shifts were 0.32 V off, where 0.25 was allowed and predicting no change gives 0.44. That supports a large change's direction, and not its size. The other quantities are unchecked. No measured shift was compared for Lu. Measured with Sr alone, in other stacks: the most negative of five caps of unknown dose (Kirsch et al., Applied Physics Letters, 2008), whose shifts were 0.25 to 0.6 V in size (Sivasubramani et al., VLSI Symposium 2007).", "limits": "There is no silicon channel, gate metal or fixed charge, and the layer was put at the interface by hand. The potentials have no explicit long-range electrostatics. PET-MAD's energies favour large dipoles more than r²SCAN's do, so it probably exaggerates differences between layers. The slab's free faces can set its gap. The melt's height is fixed by an assumed volume for each oxide, which the added thickness mostly repeats.", "note": "This is one small glass. Its step scatters from glass to glass by 0.6 to 1.2 V, depending on the layer, so only the mean of many is a prediction. A state's shares are as the DFT code divides it among the atoms, and another division would give other shares.", "zero_of_the_shifts": "The blank only adds HfO₂ to HfO₂, which should shift nothing, yet its vacuum step lies 0.26 ± 0.05 V from that of the stack with no layer, for an unknown cause. So the zero of these shifts is unsure by about that much, and those from the blank were mostly more negative than the measured ones.", "threshold_shift_of_all_cells_V": {"mean": -0.801, "standard_error": 0.08, "cells": 128, "mean_from_the_stack_with_no_layer": -0.537}, "r2SCAN": {"vacuum_step_hafnia_less_silica_eV": -0.276, "slab_gap_eV": 4.035, "highest_filled_state_shares": {"Si": 0.0, "O": 0.95, "Hf": 0.04, "Lu": 0.0, "Sr": 0.0}, "lowest_empty_state_shares": {"Si": 0.05, "O": 0.64, "Hf": 0.18, "Lu": 0.04, "Sr": 0.09}, "threshold_shift_V": -1.329, "largest_force_left_eV_per_angstrom": 0.114, "dopants": {"Lu": {"effective_coordination_number": 5.72, "oxygen_bond_angstrom": 2.223, "share_of_its_oxygens_on_Si": 0.35, "share_of_its_oxygens_on_Hf": 0.75}, "Sr": {"effective_coordination_number": 5.12, "oxygen_bond_angstrom": 2.498, "share_of_its_oxygens_on_Si": 0.61, "share_of_its_oxygens_on_Hf": 0.44}}, "Si_O_Si_bridges": 40, "oxygens_on_one_Si": 16, "O_O_bonds": 0}, "structure_from_the_learned_potentials": {"cell_angstrom": [10.5, 10.5, 29.0], "elements": "Si Si O O Si O O Si O Si Si Si O O O O Si Si O O O O Si O O O O O Si O Si O O O O O Si O Si O Si O O O O O O O O O Si O Si Si Si Si O Si O O O O O Si Si O O O O O O Si O Hf O Hf O O O O O O O O O Hf O Hf Hf O O O O O O Hf Hf O Hf Hf O O O O O O Hf Hf O Hf Hf Hf O O Hf O Hf O O Hf O Hf O O Hf Hf O Hf O O O O O O Hf O O O O Hf O Hf O O Lu Lu O O O O O Sr Lu Sr O Sr O O O Lu O Sr", "tags": "011000010001101000101101010110100101011010111000000101110001111011010101222121111121211212211212111121122221112122212222222212112221112211221111111111111111111111", "positions_angstrom": [[4.136, 7.156, 6.216], [0.054, 5.489, 13.511], [7.736, 2.828, 10.931], [8.192, 3.64, 8.534], [0.783, 10.255, 5.868], [3.46, 0.611, 8.9], [5.888, 6.121, 8.434], [1.755, 3.787, 15.396], [10.328, 5.417, 7.813], [1.398, 2.364, 6.361], [1.23, 7.497, 5.787], [9.645, 8.34, 13.063], [9.675, 7.675, 11.573], [1.045, 3.868, 5.937], [1.241, 6.588, 9.837], [9.166, 0.664, 8.733], [3.33, 0.616, 7.292], [4.938, 7.411, 8.831], [9.721, 0.864, 16.45], [4.761, 0.127, 6.753], [5.244, 3.721, 10.669], [0.289, 9.496, 13.267], [5.347, 4.935, 7.412], [3.229, 0.527, 11.57], [4.253, 4.158, 8.321], [8.19, 8.755, 13.504], [7.31, 9.97, 6.969], [0.685, 5.23, 12.024], [8.726, 6.822, 10.551], [4.71, 5.647, 6.097], [8.763, 3.699, 10.028], [0.608, 2.029, 7.742], [0.932, 1.259, 5.232], [1.073, 0.704, 10.002], [3.703, 7.352, 7.775], [3.135, 5.11, 10.686], [5.804, 9.42, 7.037], [2.801, 2.705, 10.105], [8.169, 1.35, 16.443], [8.168, 1.87, 6.587], [10.483, 1.547, 9.149], [9.794, 10.191, 6.464], [10.476, 7.098, 13.876], [5.763, 1.295, 11.603], [1.063, 3.936, 16.8], [0.265, 6.257, 5.344], [1.03, 7.616, 7.416], [5.348, 8.243, 5.969], [2.071, 10.156, 6.886], [5.714, 8.797, 8.541], [7.937, 3.423, 6.961], [10.129, 2.834, 10.052], [8.584, 0.428, 7.211], [2.634, 1.1, 10.194], [3.832, 3.906, 9.868], [1.876, 6.034, 11.221], [6.418, 3.913, 6.784], [10.377, 4.962, 6.25], [2.784, 7.264, 5.359], [4.596, 7.581, 10.355], [2.581, 7.008, 12.28], [7.926, 2.414, 15.214], [7.613, 2.105, 17.836], [0.256, 6.779, 8.581], [4.54, 0.617, 12.565], [7.218, 7.106, 10.917], [2.973, 2.084, 6.663], [9.329, 7.368, 9.112], [0.846, 8.879, 5.017], [1.266, 5.013, 14.477], [8.918, 4.305, 6.006], [6.273, 2.842, 11.584], [3.534, 0.308, 23.919], [10.154, 7.305, 22.456], [6.02, 2.056, 22.156], [8.503, 5.737, 19.89], [6.017, 5.555, 22.163], [2.763, 10.281, 14.516], [9.867, 7.299, 20.369], [9.931, 3.879, 20.406], [4.177, 7.287, 20.302], [1.62, 2.292, 14.765], [0.768, 9.054, 22.163], [6.258, 4.346, 16.318], [0.766, 5.556, 22.169], [7.329, 4.214, 14.591], [4.711, 0.261, 20.298], [2.241, 2.056, 23.548], [4.606, 5.572, 15.962], [8.782, 3.804, 23.924], [8.743, 2.061, 21.96], [9.737, 9.279, 18.253], [10.301, 2.151, 18.603], [3.496, 2.063, 21.964], [9.483, 5.366, 18.222], [10.153, 3.805, 22.453], [0.579, 0.27, 18.464], [3.76, 7.48, 15.628], [3.518, 1.474, 15.454], [8.648, 2.07, 19.794], [6.018, 9.054, 22.16], [4.653, 2.035, 18.142], [2.198, 0.507, 19.721], [3.494, 9.053, 21.967], [3.532, 3.805, 23.922], [8.74, 5.554, 21.968], [2.24, 5.554, 23.552], [3.44, 9.149, 19.833], [9.111, 4.863, 13.872], [8.614, 8.999, 19.864], [2.239, 9.054, 23.551], [3.53, 2.016, 19.866], [8.782, 0.308, 23.914], [8.781, 7.305, 23.926], [7.488, 9.054, 23.548], [4.566, 9.066, 18.19], [10.156, 0.306, 22.447], [6.341, 3.804, 23.974], [3.491, 5.554, 21.966], [7.49, 2.056, 23.544], [3.531, 7.304, 23.921], [4.906, 0.306, 22.45], [6.343, 0.307, 23.974], [1.091, 3.804, 23.98], [0.572, 4.134, 18.716], [7.488, 5.554, 23.551], [4.727, 3.816, 20.277], [3.093, 9.208, 16.677], [1.093, 0.306, 23.974], [1.091, 7.307, 23.983], [6.34, 7.306, 23.976], [1.242, 8.713, 15.807], [2.0, 8.859, 18.409], [9.976, 0.299, 20.334], [4.903, 3.805, 22.448], [8.742, 9.051, 21.966], [1.721, 5.874, 18.913], [7.462, 7.387, 19.445], [0.768, 2.057, 22.16], [4.903, 7.303, 22.45], [7.498, 0.243, 19.664], [3.444, 5.464, 19.748], [4.539, 5.418, 17.99], [7.495, 3.87, 19.792], [5.926, 0.254, 18.149], [0.641, 0.283, 15.048], [8.944, 5.194, 10.561], [2.033, 0.615, 16.871], [4.645, 0.035, 16.174], [5.084, 9.65, 12.887], [6.35, 3.674, 12.955], [6.494, 9.326, 10.915], [5.991, 3.712, 18.35], [0.296, 7.278, 17.542], [5.938, 5.979, 14.468], [6.275, 8.912, 14.887], [2.284, 3.531, 19.63], [3.422, 3.93, 15.536], [7.246, 0.017, 16.417], [2.084, 8.319, 13.857], [4.415, 1.721, 13.719], [5.216, 6.092, 12.035]]}, "structure_after_r2SCAN": {"cell_angstrom": [10.5, 10.5, 29.0], "elements": "Si Si O O Si O O Si O Si Si Si O O O O Si Si O O O O Si O O O O O Si O Si O O O O O Si O Si O Si O O O O O O O O O Si O Si Si Si Si O Si O O O O O Si Si O O O O O O Si O Hf O Hf O O O O O O O O O Hf O Hf Hf O O O O O O Hf Hf O Hf Hf O O O O O O Hf Hf O Hf Hf Hf O O Hf O Hf O O Hf O Hf O O Hf Hf O Hf O O O O O O Hf O O O O Hf O Hf O O Lu Lu O O O O O Sr Lu Sr O Sr O O O Lu O Sr", "tags": "011000010001101000101101010110100101011010111000000101110001111011010101222121111121211212211212111121122221112122212222222212112221112211221111111111111111111111", "positions_angstrom": [[4.136, 7.156, 6.216], [0.011, 5.473, 13.525], [7.722, 2.868, 10.946], [8.192, 3.64, 8.534], [0.783, 10.255, 5.868], [3.46, 0.611, 8.9], [5.888, 6.121, 8.434], [1.736, 3.769, 15.427], [10.328, 5.417, 7.813], [1.398, 2.364, 6.361], [1.23, 7.497, 5.787], [9.615, 8.328, 13.057], [9.665, 7.681, 11.558], [1.045, 3.868, 5.937], [1.228, 6.584, 9.846], [9.166, 0.664, 8.733], [3.33, 0.616, 7.292], [4.938, 7.411, 8.831], [9.675, 0.91, 16.456], [4.761, 0.127, 6.753], [5.228, 3.726, 10.67], [0.249, 9.48, 13.294], [5.347, 4.935, 7.412], [3.241, 0.538, 11.567], [4.253, 4.158, 8.321], [8.141, 8.732, 13.462], [7.31, 9.97, 6.969], [0.673, 5.215, 12.048], [8.724, 6.824, 10.533], [4.71, 5.647, 6.097], [8.762, 3.705, 10.03], [0.608, 2.029, 7.742], [0.932, 1.259, 5.232], [1.075, 0.7, 10.001], [3.703, 7.352, 7.775], [3.113, 5.107, 10.69], [5.804, 9.42, 7.037], [2.789, 2.707, 10.088], [8.121, 1.376, 16.466], [8.168, 1.87, 6.587], [10.484, 1.545, 9.153], [9.794, 10.191, 6.464], [10.428, 7.083, 13.876], [5.764, 1.31, 11.621], [1.102, 3.882, 16.862], [0.265, 6.257, 5.344], [1.03, 7.616, 7.416], [5.348, 8.243, 5.969], [2.071, 10.156, 6.886], [5.714, 8.797, 8.541], [7.937, 3.423, 6.961], [10.12, 2.827, 10.056], [8.584, 0.428, 7.211], [2.636, 1.102, 10.194], [3.819, 3.912, 9.87], [1.854, 6.028, 11.238], [6.418, 3.913, 6.784], [10.377, 4.962, 6.25], [2.784, 7.264, 5.359], [4.59, 7.578, 10.352], [2.556, 6.996, 12.304], [7.857, 2.444, 15.242], [7.578, 2.119, 17.867], [0.256, 6.779, 8.581], [4.542, 0.62, 12.578], [7.212, 7.08, 10.899], [2.973, 2.084, 6.663], [9.329, 7.378, 9.094], [0.846, 8.879, 5.017], [1.183, 4.989, 14.532], [8.918, 4.305, 6.006], [6.258, 2.861, 11.599], [3.482, 0.314, 23.972], [10.102, 7.312, 22.508], [5.968, 2.062, 22.208], [8.49, 5.741, 19.935], [5.965, 5.562, 22.215], [2.721, 10.259, 14.538], [9.838, 7.313, 20.411], [9.9, 3.893, 20.447], [4.137, 7.291, 20.346], [1.597, 2.279, 14.787], [0.716, 9.06, 22.216], [6.238, 4.387, 16.353], [0.714, 5.563, 22.221], [7.28, 4.241, 14.612], [4.672, 0.271, 20.341], [2.189, 2.063, 23.6], [4.571, 5.572, 16.006], [8.73, 3.811, 23.976], [8.691, 2.068, 22.012], [9.696, 9.295, 18.296], [10.261, 2.15, 18.656], [3.444, 2.069, 22.016], [9.474, 5.362, 18.261], [10.101, 3.812, 22.505], [0.545, 0.274, 18.528], [3.69, 7.468, 15.649], [3.482, 1.436, 15.48], [8.612, 2.084, 19.84], [5.966, 9.061, 22.213], [4.602, 2.032, 18.169], [2.166, 0.523, 19.759], [3.442, 9.06, 22.019], [3.48, 3.812, 23.974], [8.688, 5.561, 22.02], [2.188, 5.561, 23.605], [3.407, 9.155, 19.89], [9.056, 4.86, 13.854], [8.572, 9.007, 19.913], [2.187, 9.06, 23.603], [3.494, 2.027, 19.92], [8.73, 0.315, 23.966], [8.729, 7.312, 23.978], [7.437, 9.06, 23.601], [4.523, 9.068, 18.24], [10.105, 0.312, 22.499], [6.289, 3.811, 24.026], [3.439, 5.561, 22.018], [7.438, 2.063, 23.596], [3.479, 7.311, 23.973], [4.854, 0.313, 22.502], [6.291, 0.314, 24.026], [1.039, 3.81, 24.032], [0.557, 4.127, 18.764], [7.436, 5.561, 23.603], [4.7, 3.813, 20.316], [3.045, 9.195, 16.744], [1.042, 0.313, 24.026], [1.039, 7.314, 24.036], [6.288, 7.312, 24.028], [1.179, 8.706, 15.857], [1.96, 8.863, 18.474], [9.942, 0.297, 20.38], [4.851, 3.812, 22.501], [8.691, 9.058, 22.018], [1.698, 5.871, 18.955], [7.446, 7.386, 19.459], [0.717, 2.064, 22.213], [4.851, 7.31, 22.502], [7.46, 0.252, 19.702], [3.413, 5.464, 19.798], [4.488, 5.412, 18.019], [7.464, 3.888, 19.818], [5.879, 0.256, 18.182], [0.594, 0.272, 15.075], [8.976, 5.202, 10.536], [1.996, 0.589, 16.896], [4.603, 0.004, 16.207], [5.091, 9.653, 12.898], [6.306, 3.69, 12.973], [6.514, 9.306, 10.969], [5.946, 3.706, 18.381], [0.259, 7.292, 17.626], [5.906, 5.998, 14.494], [6.252, 8.909, 14.923], [2.242, 3.541, 19.724], [3.398, 3.945, 15.529], [7.208, 0.036, 16.43], [2.062, 8.274, 13.939], [4.396, 1.702, 13.749], [5.185, 6.094, 12.065]]}, "run_times": ["melt and quench of 2 cells with the learned potential PET-MAD, 64 runs (162 atoms): 1,963 to 6,374 s each on 4 vCPUs (AMD EPYC, Intel Xeon).", "r²SCAN relaxation, 128 runs (162 atoms): 132 to 959 s each on 16 vCPUs (AMD EPYC, Intel Xeon).", "HSE06 single point, 4 runs (162 atoms): 443 to 1,154 s each on 16 vCPUs (AMD EPYC, Intel Xeon)."]}